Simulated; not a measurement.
{"material": "Fm-3m Ir(111) on I4/mcm TiSb₂(112)", "family": "joints between two conductors", "design": {"substrate": "TiSb2", "film": "Ir", "fit": 1}, "method": "One abrupt interface between two stoichiometric slabs in vacuum, at 0 K, with the film strained to the substrate. Indices are on the axes of each space group's standard setting. Each crystal was relaxed beforehand in r²SCAN+rVV10 in VASP. The learned potential PET-MAD ranked its faces and endings, and with D3 chose the arrangement, and but for magnetic metals and some other magnets set the film's thinning and inner displacements and each slab's far face, which DFT holds as they are. r²SCAN+rVV10 in our DFT code (PAW, 480 eV, dipole correction) relaxed up to 6 Å on each side of the interface, and the same atoms of each slab alone, for up to three pairs of endings. The values are those of the pair with the highest work of separation less the cost of its two cuts, which is the potential's less what the bare slabs gain in DFT.", "check_against_measurements": {"summary": "The works were compared with published values for 30 pairs. The 6 pairs of solid elements, whose values rest on estimated surface energies, were 0.27 J/m² off (root mean square), but the 24 of a metal on a carbide, nitride or boride, mostly measured as liquid drops and then raised by 28% (the median by which the solid metals' calculated surface energies exceed their liquids' measured surface tensions), were 1.3 J/m² too high on average, and their differences hardly beat predicting none (1.15 against 1.26 J/m²). The work functions of 41 faces, nearly all of elements, were 0.31 eV off, and 0.11 eV too low on average. Works between other compounds, and the distance, are unchecked. About a fifth of the library was added after this comparison: most of its magnets, ordered alloys and semimetals, every crystal of over 24 atoms, and those with Pr, Nd or a noble gas.", "properties": {"work of separation": {"bar": "missed, with an error in a change of 1.18 J/m², against a bar of 0.45 and 1.44 for predicting no change", "least_change_taken_as_resolved": "1.45 J/m²"}, "contact potential": {"bar": "missed, with an error in a change of 0.41 eV, against a bar of 0.30 and 0.82 for predicting no change", "least_change_taken_as_resolved": "0.45 eV"}}}, "warnings": ["Nothing tests how far the two crystals would react in time, or whether this interface could be grown. Other faces, endings or oxygen contents can give very different values."], "substrate": {"formula": "TiSb2", "space_group": "I4/mcm", "lattice_lengths_A": [6.677, 6.677, 5.785], "face": "(112)", "cells_in_the_ending": 1, "outer_planes_before_relaxing": "Sb, Ti₂Sb₂ at 0.7 Å, Sb at 1.5 Å, Sb at 2.5 Å", "on_the_relaxed_bare_face": "each element's outermost atom lies at a depth of 0.0 Å for Sb and 0.9 Å for Ti", "bare_work_function_eV": 4.52}, "film": {"formula": "Ir", "space_group": "Fm-3m", "lattice_lengths_A": [3.833, 3.833, 3.833], "face": "(111)", "cells_in_the_ending": 1, "outer_planes_before_relaxing": "Ir, Ir at 2.2 Å", "note": "The lattice lengths are the unstrained crystal's, and the bare levels the strained film's.", "bare_work_function_eV": 5.61}, "fit": "8 cells of Ir(111) on 1 of TiSb₂(112), with [10-1] along [11-1], in 52.3 Å² and 78 atoms; the film is strained by +2.2% and +0.6% in the plane and −0.6% along its normal", "values": {"work_of_separation_J_per_m2": 3.38, "shortest_distance_across_A": 2.59, "contact_potential_eV": 1.09}, "standard_errors": {}, "definitions": {"work_of_separation_J_per_m2": "The energy to part the interface into two relaxed slabs, with the film still strained.", "shortest_distance_across_A": "The shortest distance between an atom of the substrate and one of the film.", "contact_potential_eV": "The film's work function less the substrate's, on the bare faces that join."}, "search": ["the learned potential PET-MAD, with D3's dispersion, relaxed 32 placings of 3 pairs of endings, and has a work of separation of 3.50 J/m² for this one", "TiSb₂ ends, before relaxing and in one cell of its face, in Sb, Ti₂Sb₂ at 0.7 Å, Sb at 1.5 Å, Sb at 2.5 Å"], "other_endings": ["in the same DFT with TiSb₂ ending in TiSb, Sb at 0.7 Å, Sb at 1.7 Å, Ti₂Sb₂ at 2.5 Å (the cut goes through a plane of Ti₂Sb₂, and leaves it partly filled, with TiSb), which ranks 0.55 J/m² behind: contact potential +1.33 eV and work of separation 2.84 J/m², with a bare work function of 4.28 eV for TiSb₂ and Ir–Ti nearest across (its joined cell's furthest atom, of Sb, moved 0.50 Å)", "in the same DFT with TiSb₂ ending in Sb, Sb at 1.0 Å, Ti₂Sb₂ at 1.7 Å, Sb at 2.5 Å, which ranks 0.69 J/m² behind: contact potential +0.94 eV and work of separation 2.76 J/m², with a bare work function of 4.68 eV for TiSb₂ and Ir–Ti nearest across (its joined cell's furthest atom, of Ti, moved 1.17 Å)"], "bonding": "shortest distance across 2.59 Å (Ir–Sb, the film's atom first); contacts within 1.17 times their covalent radii and 0.7 Å of both atoms' shortest: Ir–Sb 19.1 per nm² at 2.59–3.18 Å, Ir–Ti 13.4 per nm² at 2.60–3.28 Å", "structure": {"cell_A": [[5.537, 0.0, 0.0], [0.0, 9.443, 0.0], [0.0, 0.0, 38.4]], "symbols": "Sb Ti Ti Sb Sb Sb Sb Ti Ti Sb Sb Sb Sb Ti Ti Sb Sb Sb Sb Ti Ti Sb Sb Sb Sb Ti Ti Sb Sb Sb Ir Ir Ir Ir Ir Ir Ir Ir Ir Ir Ir Ir Ir Ir Ir Ir Ir Ir Ir Ir Ir Ir Ir Ir Ir Ir Ir Ir Ir Ir Ir Ir Ir Ir Ir Ir Ir Ir Ir Ir Ir Ir Ir Ir Ir Ir Ir Ir", "substrate_atoms": 30, "positions_from_the_learned_potential_A": [[3.29, 2.36, 7.24], [4.29, 4.76, 8.16], [4.29, 9.41, 8.16], [1.45, 5.62, 7.88], [1.45, 8.54, 7.88], [0.39, 2.36, 8.6], [4.29, 7.08, 9.73], [0.26, 0.02, 10.49], [0.25, 4.7, 10.5], [3.01, 0.92, 10.49], [3.0, 3.8, 10.49], [1.8, 7.08, 11.2], [0.23, 2.36, 12.2], [1.76, 4.72, 12.95], [1.76, 0.0, 12.95], [4.53, 5.65, 12.95], [4.53, 8.52, 12.95], [3.28, 2.36, 13.68], [1.71, 7.08, 14.69], [3.27, 9.4, 15.42], [3.27, 4.76, 15.41], [0.46, 0.89, 15.34], [0.44, 3.82, 15.31], [4.84, 7.09, 16.38], [3.31, 2.36, 16.97], [4.81, 4.74, 17.97], [4.8, 0.02, 18.0], [2.05, 5.49, 18.03], [2.03, 8.57, 18.02], [0.75, 2.39, 18.15], [0.65, 1.38, 31.16], [4.8, 0.61, 29.02], [4.8, 2.19, 26.83], [0.65, 1.4, 24.62], [4.81, 0.62, 22.44], [4.72, 2.16, 20.24], [4.8, 8.47, 31.16], [3.42, 7.69, 29.02], [3.42, 9.27, 26.83], [4.81, 8.49, 24.6], [3.44, 7.7, 22.41], [3.43, 9.27, 20.19], [3.42, 1.38, 31.16], [2.04, 0.61, 29.02], [2.04, 2.19, 26.83], [3.43, 1.4, 24.63], [2.04, 0.63, 22.46], [2.09, 2.18, 20.34], [2.04, 8.47, 31.16], [0.65, 7.69, 29.02], [0.65, 9.27, 26.83], [2.04, 8.48, 24.59], [0.65, 7.7, 22.4], [0.62, 9.28, 20.21], [0.65, 6.11, 31.16], [4.8, 5.33, 29.02], [4.8, 6.91, 26.83], [0.65, 6.13, 24.61], [4.81, 5.35, 22.39], [4.81, 6.9, 20.13], [4.8, 3.75, 31.16], [3.42, 2.97, 29.02], [3.42, 4.55, 26.83], [4.82, 3.78, 24.6], [3.43, 3.02, 22.46], [3.43, 4.54, 20.18], [3.42, 6.11, 31.16], [2.04, 5.33, 29.02], [2.04, 6.91, 26.83], [3.43, 6.13, 24.61], [2.04, 5.36, 22.44], [2.04, 6.94, 20.22], [2.04, 3.75, 31.16], [0.65, 2.97, 29.02], [0.65, 4.55, 26.83], [2.03, 3.77, 24.61], [0.65, 2.99, 22.42], [0.65, 4.53, 20.17]], "relaxed_positions_A": [[3.29, 2.36, 7.24], [4.29, 4.76, 8.16], [4.29, 9.41, 8.16], [1.45, 5.62, 7.88], [1.45, 8.54, 7.88], [0.39, 2.36, 8.6], [4.29, 7.08, 9.73], [0.26, 0.02, 10.49], [0.25, 4.7, 10.5], [3.01, 0.92, 10.49], [3.0, 3.8, 10.49], [1.8, 7.08, 11.2], [0.23, 2.36, 12.2], [1.76, 4.72, 12.95], [1.76, 0.0, 12.95], [4.53, 5.65, 12.95], [4.53, 8.52, 12.95], [3.27, 2.35, 13.7], [1.69, 7.06, 14.69], [3.24, 9.37, 15.45], [3.23, 4.74, 15.44], [0.43, 0.86, 15.33], [0.43, 3.82, 15.32], [4.83, 7.05, 16.38], [3.3, 2.32, 16.98], [4.8, 4.67, 17.96], [4.79, -0.03, 17.97], [2.04, 5.47, 18.02], [2.03, 8.56, 18.02], [0.69, 2.33, 18.12], [0.65, 1.46, 31.13], [4.8, 0.68, 28.99], [4.8, 2.27, 26.8], [0.65, 1.48, 24.61], [4.81, 0.7, 22.42], [4.72, 2.24, 20.24], [4.8, 8.54, 31.13], [3.42, 7.77, 28.99], [3.42, 9.35, 26.8], [4.8, 8.56, 24.59], [3.42, 7.78, 22.39], [3.42, 9.33, 20.19], [3.42, 1.46, 31.13], [2.04, 0.68, 28.99], [2.03, 2.27, 26.8], [3.43, 1.48, 24.61], [2.04, 0.71, 22.45], [2.09, 2.26, 20.3], [2.04, 8.54, 31.13], [0.65, 7.77, 28.99], [0.65, 9.35, 26.8], [2.04, 8.55, 24.58], [0.65, 7.79, 22.38], [0.63, 9.35, 20.18], [0.65, 6.18, 31.13], [4.8, 5.41, 28.99], [4.8, 6.99, 26.8], [0.65, 6.21, 24.59], [4.81, 5.43, 22.39], [4.8, 6.98, 20.18], [4.8, 3.82, 31.13], [3.42, 3.04, 28.99], [3.42, 4.63, 26.8], [4.81, 3.85, 24.6], [3.43, 3.09, 22.44], [3.42, 4.62, 20.18], [3.42, 6.18, 31.13], [2.04, 5.41, 28.99], [2.03, 6.99, 26.8], [3.43, 6.2, 24.6], [2.03, 5.43, 22.43], [2.03, 7.0, 20.19], [2.04, 3.82, 31.13], [0.65, 3.04, 28.99], [0.65, 4.63, 26.8], [2.03, 3.84, 24.6], [0.65, 3.06, 22.41], [0.63, 4.61, 20.17]], "largest_force_eV_per_A": 0.042}, "run_times": ["structure search with the learned potential PET-MAD and D3 (78 atoms): 136 s on 16 vCPUs (Intel Xeon).", "r²SCAN+rVV10 relaxation of a slab in our DFT code, 7 runs (30 to 78 atoms): 31 to 214 s each on 16 vCPUs (AMD EPYC, Intel Xeon).", "r²SCAN+rVV10 single point of a slab in our DFT code, 7 runs (30 to 78 atoms): 46 to 244 s each on 16 vCPUs (Intel Xeon)."]}